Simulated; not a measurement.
{"formula": "CoTi2O2(PO4)2", "space_group": "P2_1/c", "property": "Bader charges", "method": {"name": "r²SCAN+U (U = 2.3 eV on Co and 1.4 eV on Ti), with Bader's analysis of the density", "program": "our DFT code", "known_error": "In our tests on over 100 crystals, our DFT code's and VASP's mean charges of an element differed by 0.01 e in the median, and by about 0.3 e at most, in perchlorates, where our DFT code's match a calculation with all the electrons."}, "notes": ["Sites are numbered by element in the order of the structure's list, and are given only where an element's atoms differ by 0.05 e or more.", "A Bader charge is not an oxidation state: in a salt it's usually smaller, and in an alloy it also counts how the atoms share the space.", "Our own script averages the atoms' charges, and gives any maximum of the density on a bond between two like atoms of a non-metal or metalloid to those atoms.", "The remaining notes are on the crystal's structure and ground state.", "In our tests on oxides, the gap in r²SCAN with a U missed measured ones by 0.5 eV on average, and was about as often too wide as too narrow.", "r²SCAN+U can choose the wrong magnetic order, or give one to a crystal that really has none."], "caution": "The crystal's structure or ground state is in some doubt; see the notes after the results.", "values": {"mean_charges_e": {"Co": 1.48, "Ti": 2.42, "P": 3.91, "O": -1.41}, "charges_of_unlike_sites_e": {"O1": -1.51, "O2": -1.51, "O3": -1.13, "O4": -1.46, "O5": -1.46}, "mean_basin_volumes_Å3": {"Co": 9.3, "Ti": 7.0, "P": 2.7, "O": 14.5}}, "structure": {"cell": {"a": 7.364, "b": 7.393, "c": 7.298, "beta": 119.11}, "sites": [["Co", "2a", 0, 0, 0], ["Ti", "4e", 0.267, 0.2231, 0.791], ["P", "4e", 0.2463, 0.6239, 0.9963], ["O", "4e", 0.0574, 0.7495, 0.4081], ["O", "4e", 0.2235, 0.0027, 0.3182], ["O", "4e", 0.2327, 0.1629, 1.0039], ["O", "4e", 0.2576, 0.5111, 0.1775], ["O", "4e", 0.4411, 0.7401, 0.0746]], "relaxed_in": "r²SCAN+U (U = 2.3 eV on Co and 1.4 eV on Ti)", "starting_structure": "a calculated one from the Materials Project"}, "ground_state": {"method": "r²SCAN+U", "program": "our DFT code", "energy_above_hull_meV_per_atom": 0, "magnetic_order": "ferromagnetic", "kind_of_order_is_decided_in_this_method": false}, "notes_on_the_results": {"notes": ["The remaining notes are on the crystal's structure and ground state.", "The magnetic order is undecided, since the lowest states are too close to rank with confidence."]}, "run_times": {"this_property": ["Our DFT code, r²SCAN+U single point with Bader charges (30 atoms, 5×5×5 k-mesh, spin-polarised): 2.0 min on 16 vCPUs (Intel Xeon)."]}}